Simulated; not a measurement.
{"formula": "C16H17ClN4OS", "space_group": "P-1", "property": "orbital make-up of the electronic states", "method": {"name": "r²SCAN+rVV10, with Löwdin's projections of the states", "program": "our DFT code", "known_error": "In our tests on 61 crystals, our DFT code and VASP agreed within 0.05 eV on a centre and 1 point on a share nine times in ten, but another choice of orbitals often changes a share by 10 to 60% of itself, and typically moves a centre by 0.1 eV, or by 0.3 for an early metal's d and 0.7 for a metal's p."}, "notes": ["Our DFT code projects the states on free atoms' orbitals, made orthogonal by Löwdin's method, and our own script averages over energy, so counts and shares are approximate.", "A shell's centre is the mean energy of the middle 80% of its filled states, over all its element's atoms, and its marks are the means around their 10% and 90% points. Its count includes its share of the bonds, so a formally empty shell has one too.", "What a shell has below the lowest energy that is counted, as in the 2s bands of N, O and F, is left out, so its count can be short.", "Energies are from the valence-band top, and states are counted down to −12 eV. A shell may have gaps between its marks, so its centre is a mean and needn't be a level. Weight in a distant band can pull a mark far out, and the centre too.", "The shares of the highest filled and the lowest empty state are means over any states that are degenerate with them. Those within 0.3 eV can differ, since a flatter band nearby can outweigh that state.", "The rest of the states lies in shells that aren't named, such as most elements' outer s, or in no orbital, as between the atoms.", "The remaining notes are on the crystal's structure and ground state.", "In a crystal of molecules, the gap in r²SCAN+rVV10 was typically 35 to 45% narrower than by G₀W₀ in our tests."], "values": {"filled_shells": {"C 2p": {"electrons_per_atom": 2.7, "centre_eV": -5.07, "lower_mark_eV": -9.2, "upper_mark_eV": -1.8}, "H 1s": {"electrons_per_atom": 0.6, "centre_eV": -5.43, "lower_mark_eV": -9.5, "upper_mark_eV": -2.8}, "O 2p": {"electrons_per_atom": 4.6, "centre_eV": -3.99, "lower_mark_eV": -7.3, "upper_mark_eV": -1.4}, "N 2p": {"electrons_per_atom": 3.5, "centre_eV": -4.82, "lower_mark_eV": -9.6, "upper_mark_eV": -0.9}, "S 3p": {"electrons_per_atom": 3.8, "centre_eV": -2.87, "lower_mark_eV": -6.3, "upper_mark_eV": -0.3}, "Cl 3p": {"electrons_per_atom": 5.1, "centre_eV": -3.5, "lower_mark_eV": -6.8, "upper_mark_eV": -1.7}}, "shares_within_0.3_eV_of_the_valence_band_top_percent": {"N 2p": 60, "S 3p": 17, "C 2p": 17, "O 2p": 3, "H 1s": 1, "the rest": 1}, "shares_within_0.3_eV_of_the_conduction_band_bottom_percent": {"C 2p": 65, "O 2p": 16, "N 2p": 11, "H 1s": 1, "S 3p": 1, "Cl 3p": 1, "the rest": 5}, "shares_of_the_highest_filled_state_percent": {"N 2p": 68, "C 2p": 23, "S 3p": 6, "O 2p": 2, "the rest": 1}, "shares_of_the_lowest_empty_state_percent": {"C 2p": 64, "O 2p": 15, "N 2p": 11, "H 1s": 2, "S 3p": 1, "Cl 3p": 1, "the rest": 6}}, "structure": {"cell": {"a": 5.803, "b": 11.102, "c": 13.603, "alpha": 71.44, "beta": 84.07, "gamma": 84.13}, "sites": [["C", "2i", -0.0084, 0.1329, 0.1937], ["C", "2i", 0.0517, 0.3464, 0.7005], ["C", "2i", 0.0629, 0.3391, 0.8853], ["C", "2i", 0.0721, 0.6088, 0.2117], ["C", "2i", 0.097, 0.4626, 0.2446], ["C", "2i", 0.1447, 0.2911, 0.4177], ["C", "2i", 0.1904, 0.1134, 0.1274], ["C", "2i", 0.2253, 0.399, 0.3419], ["C", "2i", 0.2466, 0.0062, 0.095], ["C", "2i", 0.2363, 0.4159, 0.1615], ["C", "2i", 0.2655, 0.2301, 0.5052], ["C", "2i", 0.3075, 0.2251, 0.1017], ["C", "2i", 0.4014, 0.8914, 0.6793], ["C", "2i", 0.4313, 0.4447, 0.3552], ["C", "2i", 0.4463, 0.6146, 0.5576], ["C", "2i", 0.4697, 0.2779, 0.5164], ["H", "2i", -0.0137, 0.254, 0.4077], ["H", "2i", 0.0751, 0.5736, 0.7426], ["H", "2i", 0.0601, 0.2427, 0.722], ["H", "2i", 0.0353, 0.615, 0.3715], ["H", "2i", 0.0277, 0.6364, 0.0483], ["H", "2i", 0.0883, 0.2355, 0.9071], ["H", "2i", 0.2339, 0.3775, 0.871], ["H", "2i", 0.2304, 0.3742, 0.6849], ["H", "2i", 0.1995, 0.148, 0.5649], ["H", "2i", 0.2453, 0.6448, 0.1934], ["H", "2i", 0.3168, 0.8959, 0.6102], ["H", "2i", 0.2883, 0.5777, 0.5469], ["H", "2i", 0.4365, 0.7922, 0.7248], ["H", "2i", 0.4183, 0.7989, 0.9974], ["H", "2i", 0.459, 0.6493, 0.976], ["H", "2i", 0.4966, 0.528, 0.2967], ["H", "2i", 0.4384, 0.0603, 0.343], ["O", "2i", 0.3999, 0.4692, 0.1074], ["N", "2i", -0.0164, 0.2425, 0.2116], ["N", "2i", 0.1785, 0.3005, 0.1548], ["N", "2i", 0.2862, 0.9145, 0.0708], ["N", "2i", 0.5003, 0.2593, 0.0424], ["S", "2i", 0.221, 0.9738, 0.7574], ["Cl", "2i", 0.3758, 0.7976, 0.3747]], "relaxed_in": "r²SCAN+rVV10", "starting_structure": "a measured one from the Crystallography Open Database"}, "ground_state": {"method": "r²SCAN+rVV10", "program": "our DFT code", "energy_above_hull_meV_per_atom": 247, "magnetic_order": "none"}, "notes_on_the_results": {"notes": ["The remaining notes are on the crystal's structure and ground state.", "Its volume ends 7% smaller than in the measured structure from which it began. The calculation leaves out thermal and zero-point expansion."]}, "run_times": {"this_property": ["Our DFT code, r²SCAN+rVV10 single point with density of states (80 atoms, 45 k-points, 300-point k-mesh for the density of states): 6.8 min on 16 vCPUs (Intel Xeon)."]}}